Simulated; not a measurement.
{"formula": "HfTiNi2Cu2Al2", "space_group": "P-4m2", "property": "plasma frequency and Fermi velocity", "method": {"name": "r²SCAN", "program": "The DFT code and BoltzTraP2 26.3.1", "known_error": "In our tests on 28 metals, its plasma frequencies missed the measured ones by 13% in the median and were mostly too high, most of all in the magnets Fe and FeSn, at 1.7 and 2.6 times the measured."}, "notes": ["BoltzTraP2 interpolated the bands from 189 irreducible k-points. The sums over the Fermi surface are at 300 K, without spin–orbit coupling. The plasma frequency is Drude's, unscreened. All electrons are taken to have one mean free path λ, which isn't calculated. Correlations that make electrons heavier are left out."], "structure": {"cell": {"a": 4.239, "c": 6.028}, "sites": [["Hf", "1a", 0, 0, 0], ["Ti", "1c", 0.5, 0.5, 0.5], ["Ni", "2g", 0, 0.5, 0.2627], ["Cu", "2g", 0, 0.5, 0.7347], ["Al", "1b", 0.5, 0.5, 0], ["Al", "1d", 0, 0, 0.5]], "relaxed_in": "r²SCAN", "starting_structure": "a calculated one from the Open Quantum Materials Database"}, "values": {"plasma_frequency_eV": 3.48, "rms_fermi_velocity_1e5_m_per_s": 3.76, "resistivity_times_mean_free_path_1e-16_ohm_m2": 16.2, "lowest_plasma_frequency_eV": 3.42, "highest_plasma_frequency_eV": 3.5, "resistivity_times_mean_free_path_along_best_axis_1e-16_ohm_m2": 16.1, "resistivity_times_mean_free_path_along_worst_axis_1e-16_ohm_m2": 16.5}, "ground_state": {"method": "r²SCAN", "program": "dft", "energy_above_hull_meV_per_atom": 9, "magnetic_order": "none"}, "notes_on_the_results": {"notes": ["The plasma frequency is 3.50 eV in the ab plane and 3.42 along c, with a root mean square of 3.48. On their own k-mesh, these sums have 0.44 states per eV and atom at the Fermi level.", "The resistivity times λ is 16.1 × 10⁻¹⁶ Ω m² in the ab plane and 16.5 along c, with a harmonic mean of 16.2."]}, "run_times": {"this_property": ["r²SCAN single point with band energies, 2 runs (8 atoms, 392 k-points): 21 s (bands at 75 k-points) and 27 s (bands at 189 k-points) on 4 vCPUs (AMD EPYC).", "r²SCAN single point with band energies (8 atoms, 392 k-points, bands at 320 k-points): 15 s on 16 vCPUs (AMD EPYC).", "BoltzTraP2, band interpolation and Boltzmann transport, 2 runs (8 atoms, 6 bands): 4 s (75 irreducible k-points) and 4 s (189 irreducible k-points) on 4 vCPUs (AMD EPYC).", "Together these used 7.7 vCPU-minutes."]}}